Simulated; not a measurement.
{"material": "amorphous SiO₂/largely crystalline HfO₂ with an oxide layer of 75% Ti and 25% C", "family": "dipole layers between amorphous silica and largely crystalline hafnia", "design": {"dopant": "Ti", "codopant": "C", "share": 25}, "added_cations_1e14_per_cm2": {"C": 1.81, "Ti": 5.44}, "method": "Learned potentials made this structure. NEP89 quenched the two films, and PET-MAD relaxed them, and then, with every mass set to 25 u, melted the middle of the stack at 5000 K, held it at 3200 K for 4.5 ps, cooled it to 1400 K in 9 ps and then to 100 K, and relaxed it. r²SCAN at 500 eV (PAW, Γ point, dipole correction) then relaxed it for up to 12 steps, towards 0.12 eV/Å. Atoms tagged 0 stayed where the potentials put them, and those tagged 2 moved as one body. The undoped stacks' and crystalline oxides' values were calculated beforehand in the DFT code, with the same PAW files. A threshold shift is the vacuum step of a blank, which is the same stack with a layer of HfO₂, less this stack's. In trials with C alone, no chain of bonds joined the silica to the hafnia in 12 of 16 cells. The shift of such a cell is that of two separate faces with the oxide between them, and not of a bonded gate stack. About half of the carbon was free CO₂.", "check_against_measurements": "This method missed its check: for six elements, differences between mean shifts were 0.32 V off, where 0.25 was allowed and predicting no change gives 0.44. That supports a large change's direction, and not its size. The other quantities are unchecked. No measured shift was compared for C. Measured with Ti alone, in other stacks: about +0.25 V for 1 nm of its oxide (Maeng et al., Applied Physics Letters 96, 082905, 2010).", "limits": "There is no silicon channel, gate metal or fixed charge, and the layer was put at the interface by hand. The potentials have no explicit long-range electrostatics. PET-MAD's energies favour large dipoles more than r²SCAN's do, so it probably exaggerates differences between layers. The slab's free faces can set its gap. The melt's height is fixed by an assumed volume for each oxide, which the added thickness mostly repeats.", "note": "This is one small glass. Its step scatters from glass to glass by 0.6 to 1.2 V, depending on the layer, so only the mean of many is a prediction. A state's shares are as the DFT code divides it among the atoms, and another division would give other shares.", "zero_of_the_shifts": "The blank only adds HfO₂ to HfO₂, which should shift nothing, yet its vacuum step lies 0.26 ± 0.05 V from that of the stack with no layer, for an unknown cause. So the zero of these shifts is unsure by about that much, and those from the blank were mostly more negative than the measured ones. This layer's mean shift is negative from the blank and positive from the stack with no layer, so the calculation doesn't show which way it moves a threshold.", "threshold_shift_of_all_cells_V": {"mean": -0.143, "standard_error": 0.059, "cells": 124, "mean_from_the_stack_with_no_layer": 0.131}, "r2SCAN": {"vacuum_step_hafnia_less_silica_eV": -1.069, "slab_gap_eV": 3.43, "highest_filled_state_shares": {"O": 0.94, "Si": 0.01, "Hf": 0.02, "Ti": 0.03, "C": 0.0}, "lowest_empty_state_shares": {"O": 0.19, "Si": 0.01, "Hf": 0.01, "Ti": 0.8, "C": 0.0}, "threshold_shift_V": 0.295, "largest_force_left_eV_per_angstrom": 0.389, "dopants": {"C": {"effective_coordination_number": 2.0, "oxygen_bond_angstrom": 1.159, "share_of_its_oxygens_on_Si": 0.0, "share_of_its_oxygens_on_Hf": 0.0}, "Ti": {"effective_coordination_number": 4.58, "oxygen_bond_angstrom": 1.888, "share_of_its_oxygens_on_Si": 0.25, "share_of_its_oxygens_on_Hf": 0.58}}, "Si_O_Si_bridges": 45, "oxygens_on_one_Si": 6, "O_O_bonds": 0}, "structure_from_the_learned_potentials": {"cell_angstrom": [10.5, 10.5, 29.0], "elements": "O O O O O O Si O O O O Si O Si O O O O O O Si Si O O O Si O O Si Si O O Si O O O Si Si O O O Si O Si O Si O O O O O Si Si Si O O Si Si O Si O Si O Si O O O Si O O O Si O O O Hf O O O Hf Hf Hf O O O Hf Hf O O O O O O O O O O O Hf O O Hf O Hf O Hf O O Hf Hf O O Hf O O Hf Hf Hf O O O O O Hf Hf Hf O O O O O O Hf O O O Hf Hf O O Hf Hf O O O O O Ti C O Ti O Ti O O O Ti Ti O O O O O Ti O O C O", "tags": "100011010110110101000100011010111101001101001011100110001101101100100010121122221211212212122221111112212112212121122112222121111212211211122212111111111111111111111111", "positions_angstrom": [[0.994, 5.397, 12.463], [0.661, 9.747, 8.068], [6.392, 0.08, 5.804], [7.056, 6.276, 7.693], [9.487, 0.95, 11.713], [6.466, 4.81, 9.644], [3.548, 4.322, 8.315], [1.476, 0.106, 12.316], [1.014, 5.761, 5.445], [1.602, 9.014, 10.296], [5.658, 9.0, 12.644], [2.032, 4.522, 5.744], [5.074, 6.389, 11.639], [6.257, 9.722, 9.767], [0.21, 8.219, 5.95], [8.524, 2.085, 9.404], [8.786, 9.761, 6.793], [3.889, 5.292, 9.569], [6.623, 9.384, 8.218], [3.448, 2.837, 8.962], [7.683, 5.137, 8.624], [4.869, 8.018, 11.625], [4.848, 4.446, 7.346], [6.923, 8.059, 5.868], [3.56, 4.6, 5.092], [10.389, 5.947, 9.453], [5.33, 3.835, 11.56], [0.083, 6.417, 7.857], [1.566, 10.24, 9.276], [8.781, 2.547, 7.818], [7.722, 10.215, 10.375], [2.931, 3.933, 11.715], [1.838, 9.048, 11.897], [3.33, 8.424, 12.007], [0.452, 0.403, 5.69], [0.724, 2.782, 11.857], [10.4, 6.648, 6.247], [6.131, 1.59, 6.371], [0.889, 4.71, 9.931], [9.32, 6.404, 13.291], [1.228, 3.154, 5.295], [1.374, 4.206, 11.446], [7.602, 1.926, 6.93], [0.953, 1.858, 6.256], [10.465, 6.996, 10.703], [5.069, 4.354, 5.739], [8.834, 5.584, 9.639], [5.53, 8.315, 10.162], [7.11, 1.948, 11.852], [2.431, 1.623, 6.866], [10.278, 2.245, 7.31], [0.566, 1.224, 11.524], [8.218, 1.208, 10.766], [3.51, 1.493, 8.058], [5.62, 2.829, 5.419], [5.017, 1.381, 7.524], [8.681, 5.0, 13.9], [6.591, 3.403, 12.515], [8.871, 6.285, 5.76], [5.172, 5.155, 10.574], [0.893, 1.046, 9.942], [7.275, 6.494, 6.102], [9.71, 3.785, 14.186], [0.099, 6.731, 12.319], [2.263, 4.556, 7.356], [8.531, 4.134, 7.686], [5.358, 0.32, 10.556], [10.399, 9.663, 6.623], [6.222, 5.468, 5.347], [3.064, 0.186, 8.867], [0.855, 8.096, 12.774], [7.186, 9.444, 6.682], [7.473, 9.141, 19.61], [4.137, 10.206, 23.895], [0.664, 9.179, 20.16], [9.418, 8.029, 19.746], [9.373, 2.559, 21.894], [7.633, 7.765, 23.85], [7.639, 10.208, 23.898], [5.884, 3.806, 23.478], [5.942, 2.633, 19.71], [7.636, 1.148, 22.373], [4.11, 1.428, 20.198], [0.525, 2.308, 16.182], [4.135, 2.513, 23.845], [9.217, 3.299, 16.066], [4.139, 6.393, 22.372], [9.386, 0.029, 22.084], [9.25, 9.425, 14.661], [4.134, 4.956, 23.903], [9.195, 4.064, 18.028], [2.379, 2.552, 21.892], [0.64, 4.952, 23.908], [9.381, 7.806, 21.892], [5.888, 0.03, 22.08], [6.19, 3.974, 18.003], [0.644, 3.937, 19.776], [4.324, 9.137, 19.618], [2.441, 2.787, 19.72], [7.665, 6.658, 20.265], [9.375, 6.57, 18.311], [5.889, 9.058, 23.47], [5.882, 2.556, 21.89], [4.179, 5.335, 18.241], [7.634, 4.957, 23.907], [9.36, 2.772, 19.775], [4.844, 2.27, 16.222], [0.63, 2.51, 23.848], [9.383, 3.807, 23.482], [5.87, 7.883, 19.827], [5.888, 5.277, 22.088], [2.424, 3.982, 17.89], [7.636, 6.396, 22.378], [4.128, 6.656, 20.229], [7.482, 10.284, 16.814], [2.39, 9.055, 23.47], [0.64, 6.39, 22.375], [3.995, 0.16, 18.323], [4.561, 4.986, 16.319], [2.395, 7.802, 21.886], [7.629, 2.514, 23.85], [4.143, 7.763, 23.843], [9.388, 5.28, 22.095], [2.403, 7.969, 19.729], [4.136, 1.144, 22.37], [0.636, 5.405, 18.366], [0.652, 6.678, 20.162], [9.536, 9.432, 18.273], [0.629, 1.434, 20.258], [0.645, 7.761, 23.842], [7.709, 1.411, 20.22], [2.388, 5.274, 22.085], [9.387, 9.059, 23.475], [7.641, 3.956, 20.072], [6.273, 0.542, 14.203], [0.638, 10.202, 23.901], [7.651, 5.368, 18.635], [0.656, 0.092, 18.705], [4.206, 3.904, 19.709], [2.384, 0.026, 22.082], [0.635, 1.142, 22.375], [2.386, 3.806, 23.478], [2.425, 6.508, 18.28], [5.889, 7.805, 21.886], [0.576, 4.887, 16.351], [5.688, 3.372, 13.892], [7.531, 7.962, 15.191], [7.909, 0.134, 18.472], [1.579, 8.93, 15.571], [5.976, 1.064, 18.418], [6.086, 0.748, 16.007], [7.898, 4.972, 15.362], [5.551, 0.347, 12.526], [9.409, 1.397, 18.286], [2.738, 3.397, 14.498], [5.934, 6.562, 18.302], [3.817, 3.121, 13.114], [1.774, 3.541, 16.111], [7.424, 2.414, 16.059], [2.258, 9.382, 18.231], [2.333, 1.391, 18.274], [1.687, 10.075, 15.415], [4.056, 1.357, 12.784], [5.837, 3.683, 15.986], [1.46, 7.792, 15.741], [7.73, 4.502, 12.639], [8.382, 8.703, 14.934], [4.722, 10.156, 16.582]]}, "structure_after_r2SCAN": {"cell_angstrom": [10.5, 10.5, 29.0], "elements": "O O O O O O Si O O O O Si O Si O O O O O O Si Si O O O Si O O Si Si O O Si O O O Si Si O O O Si O Si O Si O O O O O Si Si Si O O Si Si O Si O Si O Si O O O Si O O O Si O O O Hf O O O Hf Hf Hf O O O Hf Hf O O O O O O O O O O O Hf O O Hf O Hf O Hf O O Hf Hf O O Hf O O Hf Hf Hf O O O O O Hf Hf Hf O O O O O O Hf O O O Hf Hf O O Hf Hf O O O O O Ti C O Ti O Ti O O O Ti Ti O O O O O Ti O O C O", "tags": "100011010110110101000100011010111101001101001011100110001101101100100010121122221211212212122221111112212112212121122112222121111212211211122212111111111111111111111111", "positions_angstrom": [[1.13, 5.45, 12.396], [0.661, 9.747, 8.068], [6.392, 0.08, 5.804], [7.056, 6.276, 7.693], [9.55, 0.93, 11.706], [6.461, 4.821, 9.625], [3.548, 4.322, 8.315], [1.563, 0.148, 12.3], [1.014, 5.761, 5.445], [1.626, 9.034, 10.29], [5.756, 8.934, 12.687], [2.032, 4.522, 5.744], [5.062, 6.355, 11.658], [6.351, 9.661, 9.778], [0.21, 8.219, 5.95], [8.612, 2.035, 9.362], [8.786, 9.761, 6.793], [3.882, 5.323, 9.548], [6.623, 9.384, 8.218], [3.448, 2.837, 8.962], [7.683, 5.137, 8.624], [4.951, 7.992, 11.644], [4.848, 4.446, 7.346], [6.923, 8.059, 5.868], [3.56, 4.6, 5.092], [10.403, 5.926, 9.432], [5.383, 3.827, 11.482], [0.083, 6.417, 7.857], [1.568, 10.252, 9.267], [8.781, 2.547, 7.818], [7.811, 10.168, 10.362], [2.985, 3.868, 11.631], [1.93, 9.098, 11.871], [3.436, 8.511, 11.95], [0.452, 0.403, 5.69], [0.745, 2.801, 11.872], [10.4, 6.648, 6.247], [6.131, 1.59, 6.371], [0.885, 4.675, 9.912], [9.384, 6.486, 13.123], [1.228, 3.154, 5.295], [1.427, 4.199, 11.419], [7.602, 1.926, 6.93], [0.953, 1.858, 6.256], [10.547, 7.02, 10.623], [5.069, 4.354, 5.739], [8.839, 5.596, 9.633], [5.683, 8.238, 10.202], [7.198, 2.012, 11.608], [2.431, 1.623, 6.866], [10.278, 2.245, 7.31], [0.619, 1.244, 11.519], [8.315, 1.171, 10.712], [3.51, 1.493, 8.058], [5.62, 2.829, 5.419], [5.017, 1.381, 7.524], [8.734, 5.086, 13.702], [6.755, 3.416, 12.319], [8.871, 6.285, 5.76], [5.166, 5.172, 10.541], [0.915, 1.07, 9.932], [7.275, 6.494, 6.102], [9.863, 3.992, 14.054], [0.213, 6.771, 12.228], [2.263, 4.556, 7.356], [8.531, 4.134, 7.686], [5.42, 0.241, 10.548], [10.399, 9.663, 6.623], [6.222, 5.468, 5.347], [3.064, 0.186, 8.867], [0.987, 8.103, 12.736], [7.186, 9.444, 6.682], [8.139, 9.558, 19.187], [4.779, 10.661, 23.381], [1.31, 9.624, 19.598], [10.074, 8.414, 19.235], [10.015, 3.014, 21.38], [8.275, 8.221, 23.336], [8.281, 10.663, 23.384], [6.526, 4.262, 22.964], [6.544, 3.044, 19.245], [8.278, 1.603, 21.859], [4.671, 1.881, 19.641], [1.062, 2.109, 15.8], [4.776, 2.968, 23.331], [9.865, 3.231, 15.866], [4.781, 6.848, 21.858], [10.028, 0.484, 21.57], [9.193, 9.33, 13.988], [4.775, 5.411, 23.389], [9.574, 4.36, 17.541], [3.021, 3.008, 21.378], [1.281, 5.408, 23.394], [10.023, 8.262, 21.378], [6.53, 0.485, 21.566], [6.71, 4.375, 17.628], [1.193, 4.394, 19.247], [4.963, 9.613, 19.028], [3.063, 3.276, 19.278], [8.299, 7.098, 19.758], [10.001, 6.901, 17.838], [6.53, 9.513, 22.956], [6.524, 3.011, 21.376], [4.803, 5.776, 17.856], [8.276, 5.412, 23.393], [9.928, 3.228, 19.294], [5.344, 2.462, 16.191], [1.271, 2.966, 23.334], [10.025, 4.262, 22.968], [6.489, 8.36, 19.307], [6.53, 5.732, 21.574], [3.096, 4.515, 17.59], [8.278, 6.851, 21.864], [4.752, 7.131, 19.717], [8.063, 10.535, 16.383], [3.032, 9.51, 22.956], [1.282, 6.845, 21.861], [4.613, 0.703, 17.698], [5.079, 5.288, 15.926], [3.037, 8.257, 21.372], [8.27, 2.969, 23.336], [4.785, 8.218, 23.329], [10.029, 5.736, 21.581], [3.062, 8.494, 19.196], [4.778, 1.599, 21.856], [1.336, 5.843, 17.84], [1.313, 7.12, 19.652], [10.156, 9.831, 17.776], [1.277, 1.871, 19.708], [1.286, 8.216, 23.328], [8.354, 1.848, 19.746], [3.029, 5.73, 21.571], [10.029, 9.514, 22.961], [8.222, 4.403, 19.652], [6.768, 0.668, 13.811], [1.279, 10.657, 23.387], [8.228, 5.779, 18.163], [1.235, 0.55, 18.128], [4.841, 4.375, 19.371], [3.026, 0.482, 21.568], [1.277, 1.598, 21.861], [3.027, 4.261, 22.964], [3.055, 7.038, 17.741], [6.53, 8.26, 21.372], [1.114, 4.625, 16.138], [5.928, 3.338, 13.722], [7.544, 8.045, 14.985], [8.474, 0.515, 18.03], [1.272, 8.658, 15.406], [6.652, 1.338, 18.066], [6.703, 1.044, 15.607], [7.778, 5.181, 15.011], [5.647, 0.272, 12.467], [9.951, 1.834, 17.773], [3.159, 3.464, 14.444], [6.552, 6.998, 17.817], [4.032, 3.108, 12.954], [2.397, 3.302, 16.08], [7.92, 2.612, 15.744], [2.895, 9.96, 17.705], [2.89, 2.024, 17.612], [1.431, 9.784, 15.2], [4.19, 1.326, 12.794], [6.309, 4.007, 15.69], [1.124, 7.524, 15.626], [7.901, 4.508, 12.384], [8.363, 8.692, 14.49], [5.368, 10.376, 16.129]]}, "run_times": ["melt and quench of 2 cells with the learned potential PET-MAD, 64 runs (168 atoms): 2,254 to 6,858 s each on 4 vCPUs (AMD EPYC, Intel Xeon).", "r²SCAN relaxation, 124 runs (168 atoms): 97 to 1,110 s each on 16 vCPUs (AMD EPYC, Intel Xeon).", "HSE06 single point, 4 runs (168 atoms): 434 to 783 s each on 16 vCPUs (AMD EPYC, Intel Xeon)."]}